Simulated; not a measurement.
{"formula": "HgCd2Te3", "space_group": "Cc", "property": "Seebeck coefficient against doping and temperature", "of": {"carriers": "electrons"}, "method": {"name": "Boltzmann equation at a constant relaxation time, on HSE06's bands with spin–orbit coupling, as our own script fitted them to its levels and r²SCAN's", "program": "The DFT code and BoltzTraP2 26.3.1", "known_error": "In our tests on 16 doped crystals with gaps under 1 eV in r²SCAN, it missed 66 measured coefficients by 20 μV/K in the median, and nine in ten by under 70."}, "notes": ["BoltzTraP2 interpolated the bands from 328 k-points that symmetry leaves distinct, and misses further points near the edges by about 1 meV.", "Each mass is that of one parabolic band with as many electrons and the same conductivity or Seebeck coefficient. Those are of the electrons alone, and count the undoped crystal's own among them.", "The values without an axis are for grains of all orientations side by side. In so low a symmetry the axes are the conductivity's principal ones, which are found anew at each doping and temperature.", "While one sign of carrier conducts, the coefficient depends on how the relaxation time changes with energy, and not on its length. The second set of values has scattering in proportion to the density of states, which in doped crystals missed measurements by more, nearly always falling short, and sometimes had the wrong sign.", "The highest power factor is sought among the dopings of 10¹⁷ to 10²¹ per cm³ that give the coefficient the carriers' own sign, and leave the Fermi level within 0.5 eV of the gap.", "Doping only moves the Fermi level in the static crystal's bands, which is crude at 10²¹ per cm³. Phonon drag and polarons are left out, and whether the crystal can be so doped or so heated isn't calculated.", "The remaining notes are on the crystal's structure and ground state.", "The ground state's two gaps alone don't show whether spin–orbit coupling has inverted the bands.", "Without spin–orbit coupling, a narrow gap in r²SCAN+rVV10 of a compound of Sb, Te, Hg or Tl can be too wide as well as too narrow.", "With spin–orbit coupling a gap in r²SCAN+rVV10 is usually too narrow, unless the bands are inverted, so it needn't be nearer the real one than the gap without."], "caution": "Some of these results are doubtful; see the notes after them.", "values": {"net_doping_per_cm3": [1e+18, 1e+19, 1e+20, 1e+21], "seebeck_coefficient_microvolt_per_K": {"300 K": [-159, -50, null, null], "600 K": [-246, -97, null, null], "900 K": [-300, -139, null, null]}, "seebeck_coefficient_with_scattering_by_density_of_states_microvolt_per_K": {"300 K": [-108, -16, null, null], "600 K": [-182, -41, null, null], "900 K": [-232, -70, null, null]}, "seebeck_coefficient_by_axis_microvolt_per_K": {"best conducting": {"300 K": [-158, -50, null, null], "600 K": [-246, -97, null, null], "900 K": [-300, -139, null, null]}, "second": {"300 K": [-159, -50, null, null], "600 K": [-246, -97, null, null], "900 K": [-300, -139, null, null]}, "third": {"300 K": [-159, -50, null, null], "600 K": [-246, -97, null, null], "900 K": [-300, -139, null, null]}}, "conductivity_over_relaxation_time_1e18_per_ohm_m_s": {"300 K": [0.38, 2.8, null, null], "600 K": [0.33, 2.7, null, null], "900 K": [0.3, 2.5, null, null]}, "conductivity_over_relaxation_time_by_axis_1e18_per_ohm_m_s": {"best conducting": {"300 K": [0.38, 2.8, null, null], "600 K": [0.33, 2.7, null, null], "900 K": [0.3, 2.5, null, null]}, "second": {"300 K": [0.37, 2.8, null, null], "600 K": [0.33, 2.7, null, null], "900 K": [0.3, 2.5, null, null]}, "third": {"300 K": [0.37, 2.8, null, null], "600 K": [0.33, 2.7, null, null], "900 K": [0.3, 2.5, null, null]}}, "undoped_seebeck_coefficient_microvolt_per_K": {"600 K": -439, "900 K": -284}, "undoped_seebeck_coefficient_with_scattering_by_density_of_states_microvolt_per_K": {"600 K": -590, "900 K": -388}, "undoped_seebeck_coefficient_by_axis_microvolt_per_K": {"best conducting": {"600 K": -441, "900 K": -287}, "second": {"600 K": -438, "900 K": -284}, "third": {"600 K": -436, "900 K": -283}}, "undoped_conductivity_over_relaxation_time_1e18_per_ohm_m_s": {"600 K": 0.0029, "900 K": 0.052}, "undoped_conductivity_over_relaxation_time_by_axis_1e18_per_ohm_m_s": {"best conducting": {"600 K": 0.0029, "900 K": 0.052}, "second": {"600 K": 0.0029, "900 K": 0.052}, "third": {"600 K": 0.0029, "900 K": 0.052}}, "undoped_carriers_of_each_sign_per_cm3": {"600 K": 7200000000000000.0, "900 K": 1.5e+17}, "fermi_level_above_the_conduction_band_bottom_eV": {"300 K": [0.04, 0.21, null, null], "600 K": [0.0, 0.19, null, null], "900 K": [-0.07, 0.16, null, null]}, "conductivity_mass_in_electron_masses": {"300 K": [0.075, 0.1, null, null], "600 K": [0.085, 0.11, null, null], "900 K": [0.097, 0.11, null, null]}, "seebeck_mass_in_electron_masses": {"300 K": [0.066, 0.078, null, null], "600 K": [0.071, 0.081, null, null], "900 K": [0.077, 0.085, null, null]}, "highest_power_factor_over_relaxation_time_1e10_W_per_m_K2_s": {"300 K": 0.96, "600 K": 2.6, "900 K": 4.8}, "doping_at_that_power_factor_per_cm3": {"300 K": 1e+18, "600 K": 5e+18, "900 K": 1e+19}, "seebeck_coefficient_at_that_power_factor_microvolt_per_K": {"300 K": -138, "600 K": -135, "900 K": -131}, "gap_of_these_bands_eV": 0.72}, "structure": {"cell": {"a": 7.985, "b": 13.828, "c": 7.989, "beta": 109.52}, "sites": [["Hg", "4a", 0, 0.0832, 0], ["Cd", "4a", -0.0007, 0.4168, 0.0005], ["Cd", "4a", 0.0005, 0.25, 0.5005], ["Te", "4a", 0.3751, 0.2497, 0.6261], ["Te", "4a", 0.3744, 0.4164, 0.1247], ["Te", "4a", 0.3759, 0.0835, 0.126]], "relaxed_in": "r²SCAN+rVV10", "starting_structure": "a calculated one from the Alexandria database"}, "ground_state": {"method": "r²SCAN+rVV10", "program": "dft", "energy_above_hull_meV_per_atom": 4, "magnetic_order": "none"}, "notes_on_the_results": {"notes": ["The bands are r²SCAN's, corrected by a fit to HSE06's own levels at 36 k-points. Near the edges the fit misses a point that is left out of it by about 4 meV, on average.", "The bands have a gap of 0.72 eV, against a gap of 0.38 eV in r²SCAN with spin–orbit coupling. HSE06 was made self-consistent on a thin k-mesh, which can widen a narrow gap by about 0.05 eV.", "Within 0.3 eV of their bottom, the conduction bands have minima at Γ (one valley).", "The undoped values hang on the gap, and the coefficient above all on the assumption that electrons and holes have the same relaxation time. At 600 K they hold only for a perfect crystal, since a real one's defects can outnumber so few carriers. At 300 K the gap is too wide for the sums to give them.", "A null Seebeck coefficient at one doping is where the Fermi level would lie over 0.5 eV beyond the gap, which wasn't calculated."]}, "run_times": {"this_property": ["r²SCAN single point, 2 runs (12 atoms): 14 s (3×3×3 k-mesh) and 47 s (96 k-points) on 4 vCPUs (Intel Xeon 6975P-C).", "r²SCAN single point with band energies, 2 runs (12 atoms, 63 k-points): 19 s (bands at 5 k-points) and 47 s (bands at 84 k-points) on 4 vCPUs (AMD EPYC 9R45).", "r²SCAN+SOC single point with band energies, 9 runs (12 atoms, 60 k-points): from 37 s (bands at 6 k-points) to 1.8 min (bands at 63 k-points) on 16 vCPUs (AMD EPYC), summing to 11 min.", "Gaussian-process model of a hybrid's correction to the bands, 3 runs: 1 to 2 s each on 4 vCPUs (AMD EPYC), summing to 4 s.", "HSE06+SOC single point with band energies, 5 runs (12 atoms, 12 k-points, bands at 6 k-points, light settings): 1.9 to 2.4 min each on 32 vCPUs (AMD EPYC), summing to 11 min.", "BoltzTraP2, band interpolation and Boltzmann transport (12 atoms, 12 bands, 328 irreducible k-points): 9 s on 4 vCPUs (AMD EPYC).", "BoltzTraP2, band interpolation and search for valleys (12 atoms, 12 bands, 328 irreducible k-points): 7 s on 4 vCPUs (AMD EPYC).", "Together these used 8.9 vCPU-hours."]}}